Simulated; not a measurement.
{"material": "perovskite SrTiO₃ with 1 Ga for Ti and 1 F for O in 4 formula units, in the lowest arrangement found, stress-free", "wanted": "its permittivity, soft modes and gap, as a capacitor's dielectric", "series": ["perovskite SrTiO₃ with n times 1 Ga for Ti and 1 F for O, in the lowest arrangement found, stress-free: the share changes", "perovskite SrTiO₃ with 1 M for Ti and 1 F for O in 4 formula units, in the lowest arrangement found, stress-free: M changes", "perovskite SrTiO₃ with 1 Ga for Ti in 4 formula units, made neutral, in the lowest arrangement found, stress-free: what makes it neutral changes"], "method": "Plane-wave PAW DFT in VASP 6.6.1 (a patched build, r10), at 0 K and without spin, in a neutral periodic cell, Sr₄Ti₃GaO₁₁F. It has a cutoff of 600 eV, mostly the GW potentials, a correction for Pulay stress, and 16 k-points, moved a quarter of a step off Γ. The learned potential PET-MAD relaxed all 4 distinct arrangements of the added and missing atoms. It then searched for distortions from 37 shaken starts, and PBEsol relaxed its lowest 3 minima and went on from the lowest. Each functional relaxed the atoms and the lattice itself, and went on downhill wherever a vibration at Γ was unstable, alone or with a strain, whose stiffness was taken from the learned potential. So only distortions with this cell's period were tried. Force constants are by central differences: along all 57 directions in PBEsol, and along the soft and polar ones (13 in r²SCAN+rVV10 and 16 in the LDA) in the others, with PBEsol's between the rest. Optical permittivities and Born charges are by perturbation theory, which VASP doesn't have for meta-GGAs. So each permittivity that is labelled r²SCAN+rVV10 has that functional's structure and forces, but PBEsol's optical part and Born charges on that structure. For fields of 1 MV/cm, the atoms are relaxed at fixed strain under the field's forces on their zero-field Born charges, with the symmetry that the field leaves. Gaps are on a finer mesh through Γ. A hybrid's is for the r²SCAN+rVV10 structure, as PBEsol's gap there plus the hybrid's change from it on a coarse mesh. The dielectric-dependent hybrid is PBE0 with its share of exact exchange set to 1 over PBEsol's mean optical permittivity there. In r²SCAN+rVV10 the force on an atom of Ga has a numerical ripple as it crosses the real-space grid. That was measured by sliding the whole crystal rigidly, at one k-point, and taken off the force constants, though some of it remains in the structure and in the values in a field. ", "definitions": "Permittivities are relative and at fixed strain, for one domain with classical ions at 0 K, and have no part from moving walls, hopping defects or carriers. a, b and c are the conventional axes of the ideal perovskite structure, as this cell deforms them. Where it shears them, values along a, b and c are along the three perpendicular directions that lie nearest to them. A mean is a third of the trace. A numerical range is for every force constant being 0.1 eV/Å² stiffer or softer, and a permittivity is given as over a value where a direction that carries a dipole is too flat to resolve. The permittivity between two fields is the change in electric displacement over the change in field, each applied to the relaxed cell. An axis's soft mode is the lowest transverse vibration that gives at least a tenth of the ions' permittivity along it, or else the one that gives most. Where several give about a tenth, a slight change in the forces can change which that is. A negative frequency is an imaginary one. A polar distortion is one that allows a polarisation which the ions on their ideal sites wouldn't, and may be only a dopant's off-centring. Shifts are from the nearest ideal sites, less the anions' mean shift. Their polarisation has no part from the electrons, and includes that of the atoms that move around a dopant or vacancy, which isn't ferroelectricity. Space groups hold within 0.012 Å, and coordinations are Hoppe's effective ones. A cell's framework is the bonds of the cations on Ti's sites, up to 1.3 times each one's mean length. The cell counts as its phase while it keeps most of the ideal framework's bonds, gains few others, and keeps roughly its shape, so it may be tilted, distorted, or rebuilt around a dopant.", "known_errors": ["Against measurements, where the first method is judged by marks that were set beforehand. In these checks alone, a cell with any polar distortion counts as having a 1/ε of 0, since none of the measured crystals is ferroelectric.", "1/ε of titanates and KTaO₃ at room temperature, in r²SCAN+rVV10, PBEsol and the LDA: 5 values are off by a mean 46%, 61% and 32%, or with signs −43%, −61% and −12% (mark 20%). That misses. Scored again afterwards, with each polar cell's own permittivity: 5 values are off by a mean 36%, 42% and 32%, or with signs −33%, −41% and −12%.", "1/ε of rutile, titanates and BaZrO₃ under 50 K, in r²SCAN+rVV10, PBEsol and the LDA: 6 values are off by a mean 32%, 49% and 31%, or with signs −27%, −49% and −2.7% (mark 20%). That misses.", "1/ε between undoped oxides or their axes, in r²SCAN+rVV10, PBEsol and the LDA: 20 changes are off by 23%, 24% and 26% of their mean size (mark 50%); the sign is right in 20, 20 and 20 of 20 (mark 80%). That passes. Scored again afterwards, with each polar cell's own permittivity: 20 changes are off by 24%, 26% and 26% of their mean size; the sign is right in 20, 19 and 20 of 20.", "1/ε with doping or alloying, in rutile, perovskites and MgO, where Al in rutile has only a sign, in r²SCAN+rVV10, PBEsol and the LDA: 7 changes are off by 132%, 122% and 136% of their mean size (mark 50%); the sign is right in 8, 5 and 7 of 10 (mark 80%). That misses. Scored again afterwards, with each polar cell's own permittivity: 7 changes are off by 62%, 72% and 63% of their mean size; the sign is right in 8, 6 and 7 of 10.", "Whether a crystal, alloy or strained film is ferroelectric when cold, in r²SCAN+rVV10, PBEsol and the LDA: it's right in 17, 15 and 17 of 19 (mark 80%). That passes.", "SrTiO₃'s permittivity between ±1 MV/cm at room temperature, from a fit that is probably extrapolated, and which of two directions in rutile a field lowers more, in r²SCAN+rVV10, PBEsol and the LDA: 1 value is off by 39%, 54% and 17%, or with signs 39%, 54% and 17% (mark 30%); the sign is right in 1, 1 and 1 of 1 (mark 100%). That misses.", "Undoped oxides' soft modes at room temperature, in r²SCAN+rVV10, PBEsol and the LDA: 11 values are off by a mean 17%, 27% and 15%, or with signs −14%, −27% and −9% (mark 15%). That misses.", "Undoped oxides' lattice constants at room temperature, in r²SCAN+rVV10, PBEsol and the LDA: 12 values are off by a mean 0.2%, 0.3% and 1.2%, or with signs −0.2%, −0.3% and −1.2% (mark 0.5%). That passes.", "Undoped oxides' optical permittivity, which for the first method is PBEsol's on its structure, in r²SCAN+rVV10, PBEsol and the LDA: 7 values are off by a mean 15%, 16% and 15%, or with signs 15%, 16% and 15% (mark 10%). That misses.", "Undoped oxides' gaps, mostly optical ones, in HSE06, the dielectric-dependent hybrid, r²SCAN+rVV10, PBEsol and the LDA: 18 values are off by a mean 8%, 6%, 29%, 42% and 40%, or with signs −2.6%, 3.0%, −29%, −42% and −40% (mark 10%); 11 changes are off by 38%, 20%, 38%, 48% and 43% of their mean size (mark 50%); the sign is right in 10, 11, 10, 9 and 10 of 11 (mark 80%). That passes.", "Undoped SrTiO₃ is slightly ferroelectric here in r²SCAN+rVV10 and PBEsol, but not in the LDA, so a change that undoes this can raise its permittivity. The real crystal isn't polar even when cold, because of its ions' quantum motion, which is left out here.", "A ferroelectric cell's permittivity is that of one frozen domain. So a dopant or strain that makes it more polar can lower it here, and yet raise it at room temperature, by bringing the Curie point nearer. No such permittivity has a check against measurements.", "A finer k-mesh moved a soft mode's force constant by up to 0.1 eV/Å² in rutile, anatase and SrTiO₃, which is about 3% of a permittivity of 100, and 30% of one of 1,000. Equivalent axes can differ by as much. Four cases were repeated whole on finer meshes, which moved their gaps by under 1%.", "In the first 63 repeats in Quantum ESPRESSO, with other potentials, PBEsol's 1/ε differed by a median 3%. Soft crystals differed more: KTaO₃'s permittivity was about 330 here and 2,500 there, and BaO's 109 and 75.", "A doped cell is one arrangement, and not an average over them. So the arrangement, and the cell's shape, can decide the sign of a change, and of a trend with the share.", "The learned potential slightly favours polar forms. Of the first 135 cells that were searched again from another seed, two ended lower, by 1 and 4 meV per formula unit. "], "doubts": ["Some of these results are doubtful; see the notes after them."], "static_permittivity_along_a_b_c": {"r²SCAN+rVV10": [81.3, 74.5, 71.4], "PBEsol": [84.3, 65.3, 78.8], "LDA": [67.4, 103, 58.6]}, "mean_static_permittivity": {"r²SCAN+rVV10": 75.7, "PBEsol": 76.2, "LDA": 76.2}, "optical_permittivity_along_a_b_c": {"PBEsol on the r²SCAN+rVV10 structure": [5.47, 5.06, 5.41], "PBEsol": [5.45, 5.02, 5.41], "LDA": [5.47, 5.12, 5.43]}, "along a (the most polarisable axis in PBEsol)": {"static_permittivity's_numerical_range": {"r²SCAN+rVV10": [78.4, 84.6], "PBEsol": [81.0, 88.0], "LDA": [65.4, 69.6]}, "permittivity_between_fields_of_±1_MV_per_cm": {"r²SCAN+rVV10": 75.2, "PBEsol": 78.3, "LDA": 64.7}, "polarisation_gained_in_each_field_uC_per_cm2": {"r²SCAN+rVV10": [6.72, 6.42], "PBEsol": [7.0, 6.69], "LDA": [5.73, 5.54]}, "energy_stored_in_each_field_J_per_cm3": {"r²SCAN+rVV10": [3.24, 3.06], "PBEsol": [3.38, 3.19], "LDA": [2.81, 2.69]}}, "soft_mode_along_a_b_c_per_cm": {"r²SCAN+rVV10": [131, 125, 133], "PBEsol": [125, 119, 124], "LDA": [136, 102, 138]}, "its_share_of_the_ions'_permittivity": {"r²SCAN+rVV10": [0.57, 0.55, 0.41], "PBEsol": [0.57, 0.43, 0.49], "LDA": [0.46, 0.23, 0.1]}, "the_cell's_lowest_and_highest_optical_vibration_per_cm": {"PBEsol": [30, 815]}, "gap_eV": {"r²SCAN+rVV10": 2.29, "PBEsol": 1.97, "LDA": 1.89, "HSE06": 3.43, "dielectric-dependent hybrid": 3.61}, "dielectric-dependent_hybrid's_share_of_exact_exchange": 0.188, "space_group": {"r²SCAN+rVV10": "Pm, with a polar distortion", "PBEsol": "Pm, with a polar distortion", "LDA": "Pm, with a polar distortion"}, "a_b_c_A": {"r²SCAN+rVV10": [3.872, 3.939, 3.888], "PBEsol": [3.863, 3.939, 3.889], "LDA": [3.828, 3.888, 3.857]}, "angles_deg": {"r²SCAN+rVV10": [90.0, 90.0, 90.0], "PBEsol": [90.0, 90.0, 90.0], "LDA": [90.0, 90.0, 90.0]}, "volume_per_formula_unit_A3": {"r²SCAN+rVV10": 59.29, "PBEsol": 59.17, "LDA": 57.39}, "mean_polar_shift_of_Ti_along_a_b_c_A": {"r²SCAN+rVV10": [-0.01, -0.101, 0.0], "PBEsol": [-0.011, -0.111, 0.0], "LDA": [-0.011, -0.082, 0.0]}, "polarisation_of_the_ions'_shifts_by_formal_charges_uC_per_cm2": {"r²SCAN+rVV10": 9.4, "PBEsol": 10.7, "LDA": 7.4}, "mean_angle_at_the_anions_that_join_octahedra_deg": {"r²SCAN+rVV10": 171.2, "PBEsol": 169.5, "LDA": 169.0}, "what_explains_them_in_r²SCAN+rVV10": {"by_element": {"Sr": {"mean_bond_A": 2.731, "shortest_bond_A": 2.592, "coordination": 11.3, "largest_shift_A": 0.07, "mean_PBEsol_born_charge_along_a_b_c_e": [2.49, 2.63, 2.54]}, "Ti": {"mean_bond_A": 1.939, "shortest_bond_A": 1.806, "coordination": 5.8, "largest_shift_A": 0.17, "mean_PBEsol_born_charge_along_a_b_c_e": [6.69, 5.85, 6.5]}, "Ga": {"mean_bond_A": 1.965, "shortest_bond_A": 1.917, "coordination": 5.9, "largest_shift_A": 0.08, "mean_PBEsol_born_charge_along_a_b_c_e": [4.27, 3.56, 4.42]}, "O": {"largest_shift_A": 0.25, "mean_PBEsol_born_charge_along_a_b_c_e": [-3.01, -2.67, -2.96]}, "F": {"largest_shift_A": 0.24, "mean_PBEsol_born_charge_along_a_b_c_e": [-1.23, -2.24, -1.47]}}, "framework's_bonds": {"ideal": 24, "lost": 0, "new": 0}, "valence_edge": {"over_the_mean_potential_at_the_oxygen_cores_eV": 122.35, "elements'_shares": {"O": 0.98}}, "conduction_edge": {"over_the_mean_potential_at_the_oxygen_cores_eV": 124.63, "elements'_shares": {"Ti": 0.93}}}, "changes": {"from": "perovskite SrTiO₃, stress-free", "1000 over the mean static permittivity": {"r²SCAN+rVV10": 11.7, "PBEsol": 10.0, "LDA": 11.6, "methods_agree_on_the_sign": "yes"}, "the permittivity between fields of ±1 MV/cm along the most polarisable axis": {"r²SCAN+rVV10": -163.8, "PBEsol": -188.7, "LDA": -130.3, "methods_agree_on_the_sign": "yes"}, "the gap, in eV": {"r²SCAN+rVV10": -0.09, "PBEsol": -0.15, "LDA": -0.09, "HSE06": -0.06, "dielectric-dependent hybrid": 0.19, "methods_agree_on_the_sign": "no"}}, "wholly_in_r²SCAN+rVV10": {"method": "The same structure and force constants, with r²SCAN+rVV10's own optical permittivity and Born charges, from finite fields on a k-mesh of their own. In tests in PBEsol, such meshes made the optical permittivity 2 to 3% too low.", "static_permittivity_along_a_b_c": [77.6, 71.4, 68.0], "optical_permittivity_along_a_b_c": [4.92, 4.58, 4.86]}, "r²SCAN+rVV10_structure": {"cell_A": [[3.872, 3.938, 0.0], [3.873, -3.939, 0.0], [0.0, 0.0, -7.775]], "fractional_positions": {"Sr": "0.9944 0.0026 0.5060; 0.9944 0.0026 0.9940; 0.4978 0.5045 0.5024; 0.4978 0.5045 0.9976", "Ti": "0.9926 0.5064 0.7500; 0.4950 0.0051 0.7500; 0.4794 0.0162 0.2500", "Ga": "0.0116 0.4864 0.2500", "O": "0.9982 0.5033 0.5003; 0.9982 0.5033 0.9997; 0.2682 0.2605 0.7500; 0.5082 0.9930 0.4989; 0.2229 0.2145 0.2500; 0.5082 0.9930 0.0011; 0.2380 0.7643 0.7500; 0.2850 0.7218 0.2500; 0.7675 0.2318 0.7500; 0.7370 0.7339 0.7500; 0.7220 0.2728 0.2500", "F": "0.7835 0.7793 0.2500"}}, "notes_on_the_results": {"doubts": ["In r²SCAN+rVV10, PBEsol and the LDA the cell is polar, so its permittivity may be a frozen ferroelectric's, and far from that at room temperature."]}, "run_times": ["a search with the learned potential PET-MAD (20 atoms): 199 s on 16 vCPUs (AMD EPYC).", "PBEsol relaxation in VASP, 5 runs (20 atoms): 84 to 1,225 s each on 16 vCPUs (AMD EPYC).", "PBEsol forces on displaced atoms in VASP, 4 runs (20 atoms): 733 to 1,216 s each on 16 vCPUs (AMD EPYC, Intel Xeon).", "r²SCAN+rVV10 relaxation in VASP (20 atoms): 1,154 s on 16 vCPUs (AMD EPYC).", "PBEsol permittivity and Born charges by perturbation theory in VASP, 2 runs (20 atoms): 605 to 719 s each on 16 vCPUs (AMD EPYC).", "r²SCAN+rVV10 forces on displaced atoms in VASP, 5 runs (20 atoms): 538 to 989 s each on 16 vCPUs (AMD EPYC).", "r²SCAN+rVV10 forces on a crystal that slides across the grid in VASP (20 atoms): 861 s on 16 vCPUs (AMD EPYC).", "r²SCAN+rVV10 relaxation under constant forces in VASP, 2 runs (20 atoms): 876 to 1,036 s each on 16 vCPUs (AMD EPYC).", "r²SCAN+rVV10 levels on a fine mesh in VASP (20 atoms): 484 s on 16 vCPUs (AMD EPYC).", "PBEsol relaxation under constant forces in VASP, 2 runs (20 atoms): 209 to 280 s each on 16 vCPUs (AMD EPYC).", "PBEsol levels on a fine mesh in VASP, 2 runs (20 atoms): 209 to 297 s each on 16 vCPUs (AMD EPYC).", "LDA relaxation in VASP (20 atoms): 321 s on 16 vCPUs (AMD EPYC).", "LDA forces on displaced atoms in VASP, 3 runs (20 atoms): 193 to 938 s each on 16 vCPUs (AMD EPYC).", "LDA permittivity and Born charges by perturbation theory in VASP (20 atoms): 820 s on 16 vCPUs (Intel Xeon).", "LDA relaxation under constant forces in VASP, 2 runs (20 atoms): 138 to 156 s each on 16 vCPUs (AMD EPYC, Intel Xeon).", "LDA levels on a fine mesh in VASP (20 atoms): 193 s on 16 vCPUs (AMD EPYC).", "HSE06 single point in VASP (20 atoms): 517 s on 32 vCPUs (AMD EPYC).", "dielectric-dependent hybrid single point in VASP (20 atoms): 402 s on 32 vCPUs (AMD EPYC).", "r²SCAN+rVV10 permittivity and Born charges in finite fields in VASP (20 atoms): 1,468 s on 32 vCPUs (AMD EPYC)."]}